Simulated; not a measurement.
{"formula": "Sn3TeSe8", "space_group": "R-3m", "property": "point defect", "of": {"defect": "Co on Sn's site"}, "method": {"name": "HSE06 supercell at one k-point, with the atoms held where r²SCAN+rVV10 left them after a search in PBEsol, and corrected for its size", "program": "VASP 6.6.1, with our DFT code for the band gap and the permittivities, and pydefect 0.10.1 for the correction", "known_error": "Twelve levels of V to Ni in five semiconductors, none an oxide or halide, lay 0.2 eV too near the valence band on average and up to 0.75; those tests had no host whose gap r²SCAN closes."}, "caution": "Some of these results are doubtful; see the notes after them.", "structure": {"cell": {"a": 7.705, "c": 18.905}, "sites": [["Sn", "9d", 0.5, 0, 0.5], ["Te", "3b", 0, 0, 0.5], ["Se", "6c", 0, 0, 0.2492], ["Se", "18h", 0.1618, 0.8382, 0.0815]], "relaxed_in": "r²SCAN+rVV10", "starting_structure": "a calculated one from the Alexandria database"}, "values": {}, "ground_state": {"method": "r²SCAN+rVV10", "program": "our DFT code", "energy_above_hull_meV_per_atom": 14, "magnetic_order": "none"}, "notes_on_the_results": {"notes": ["Charges from +3 to −3 were calculated, in a supercell of 48 atoms whose images lie 10.9 Å apart. There, at one mean-value k-point, away from Γ, VASP relaxed 34 defect structures with PBEsol, and then, with r²SCAN+rVV10, the best at each charge that the defect held. A relaxation stops, often at its first step in the second functional, once it is predicted to gain under 4 meV more in the first or 8 meV in the second, and that gain is counted. One that runs out of steps may have up to 50 meV left. The size correction (after Kumagai and Oba) uses a static permittivity of 7 to 35 by axis, from our DFT code's perturbation theory with r²SCAN. That functional gives this crystal next to no gap, so the permittivity is a rough one, from a coarse k-mesh that avoids the points of high symmetry. Of two sites it is on the one that is lowest at a charge of −1, by 0.14 eV in PBEsol. Its other charges were started only there, and on another site its levels may differ.", "VASP then ran HSE06 on three of the defect's structures and on the perfect cell, with the atoms held. Those are the states that were stable in r²SCAN or might become so, with any other spin that lay lowest in PBEsol but that neither of the two could hold, and the hybrid hasn't tested any other charge. The valence-band top is the perfect cell's highest level, moved by r²SCAN's step from its k-point to the true top, and the gap of 0.3 eV is HSE06's by our DFT code. Spin–orbit coupling is left out, and may narrow that gap by up to a few tenths of an eV.", "Its levels in HSE06 aren't settled, since not every run finished soundly.", "Counting from the valence-band top, the study from r²SCAN+rVV10's energies, in the same gap, has (0/−1) at 0.18 eV.", "These further numbers aren't settled. By HSE06's own states, at 0 and −1, (0/−1) lies 0.08 eV above the valence-band top.", "In r²SCAN+rVV10 the crystal's bands meet or nearly do, so its step to the valence-band top is rough.", "The remaining notes are on the crystal's structure and ground state.", "The crystal's relaxation began in space group C2/m with 12 atoms in the primitive cell, and ended within 0.03 Å of the higher symmetry of space group R-3m.", "The ground state's bands, in r²SCAN+rVV10, touch or overlap only slightly, and that functional can close a real gap."]}, "run_times": {"this_property": ["Our DFT code, r²SCAN single point, 2 runs (12 atoms): 13 s (3×3×3 k-mesh) and 33 s (5×5×5 k-mesh) on 4 vCPUs (Intel Xeon).", "Our DFT code, r²SCAN single point (12 atoms, 300 k-points): 24 s on 16 vCPUs (Intel Xeon).", "Our DFT code, r²SCAN single point with band energies, 3 runs (12 atoms, 5×5×5 k-mesh): from 11 s (bands at 30 k-points) to 26 s (bands at 240 k-points) on 16 vCPUs (Intel Xeon), summing to 50 s.", "Our DFT code, r²SCAN single point with band energies (12 atoms, 4×4×4 k-mesh, bands at 4 k-points): 20 s on 4 vCPUs (Intel Xeon).", "Our DFT code, HSE06 single point with band energies (12 atoms, 48 k-points, bands at 2 k-points): 3.5 min on 16 vCPUs (Intel Xeon).", "Our DFT code, r²SCAN DFPT permittivity and Born charges with their ground state (12 atoms, 3×3×3 k-mesh): 4.4 min on 16 vCPUs (Intel Xeon).", "Our DFT code, r²SCAN DFPT Γ-point phonons with their ground state (12 atoms, 3×3×3 k-mesh): 14 min on 16 vCPUs (Intel Xeon).", "pydefect, finite-size charge corrections, 38 runs: 2 to 5 s each on 4 vCPUs, summing to 1.7 min.", "Its runs, timed or not, include those on the perfect crystal, and the semilocal search for the defect's structures."]}}